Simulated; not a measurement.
{"formula": "Ba2Pt3CuZn4", "space_group": "P-4m2", "property": "orbital make-up of the electronic states", "method": {"name": "r²SCAN, with Löwdin's projections of the states", "program": "our DFT code", "known_error": "In our tests on 61 crystals, our DFT code and VASP agreed within 0.05 eV on a centre and 1 point on a share nine times in ten, but another choice of orbitals often changes a share by 10 to 60% of itself, and typically moves a centre by 0.1 eV, or by 0.3 for an early metal's d and 0.7 for a metal's p."}, "notes": ["Our DFT code projects the states on free atoms' orbitals, made orthogonal by Löwdin's method, and our own script averages over energy, so counts and shares are approximate.", "A shell's centre is the mean energy of the middle 80% of its filled states, over all its element's atoms, and its marks are the means around their 10% and 90% points. Its count includes its share of the bonds, so a formally empty shell has one too.", "In our tests against measurement (in arXiv:1505.05245 and arXiv:2007.11150), r²SCAN put the d states of Zn and Cd 1.6 to 3.2 eV too high.", "Energies are from the Fermi level, and states are counted down to −12 eV, or −17 for Ba 5p and Zn 3d. A shell may have gaps between its marks, so its centre is a mean and needn't be a level. Weight in a distant band can pull a mark far out, and the centre too.", "Densities of states are of both spins, and are converged to about 5%, except beside narrow peaks and in dips. Those at the Fermi level are averaged over about 0.1 eV, so beside a steep edge they take in its tail.", "The empty d shell of Ba is projected on for the shares, and not for the counts.", "The d shell of Ba is wide enough to take in part of the neighbours' states, so its weight at the Fermi level can be too high.", "These states are calculated without spin–orbit coupling, which would split Ba 5p and Pt 5d."], "caution": "Some of these results are doubtful; see the notes after them.", "values": {"filled_shells": {"Ba 5p": {"electrons_per_atom": 6.0, "centre_eV": -13.4, "lower_mark_eV": -13.6, "upper_mark_eV": -12.7}, "Pt 5d": {"electrons_per_atom": 9.5, "centre_eV": -2.96, "lower_mark_eV": -4.6, "upper_mark_eV": -2.1}, "Cu 3d": {"electrons_per_atom": 9.9, "centre_eV": -2.92, "lower_mark_eV": -3.7, "upper_mark_eV": -2.4}, "Zn 3d": {"electrons_per_atom": 10.0, "centre_eV": -7.31, "lower_mark_eV": -7.5, "upper_mark_eV": -7.0}}, "states_at_the_fermi_level_per_eV_per_atom": 0.36, "mean_states_per_eV_per_atom_in_ranges_from_the_fermi_level": {"−1.5 to 0 eV": 0.35, "−0.3 to 0 eV": 0.32, "0 to 0.3 eV": 0.36, "0 to 1.5 eV": 0.51}, "shares_at_the_fermi_level_percent": {"Ba 5d": 25, "Pt 5d": 18, "Cu 3d": 2, "Zn 3d": 1, "the rest": 55}, "states_at_the_fermi_level_per_eV_per_atom_of_its_element": {"Ba 5d": 0.45, "Pt 5d": 0.21, "Cu 3d": 0.061, "Zn 3d": 0.007}}, "structure": {"cell": {"a": 4.48, "c": 10.272}, "sites": [["Ba", "2g", 0, 0.5, 0.2461], ["Pt", "1a", 0, 0, 0], ["Pt", "2g", 0, 0.5, 0.6275], ["Cu", "1b", 0.5, 0.5, 0], ["Zn", "1c", 0.5, 0.5, 0.5], ["Zn", "1d", 0, 0, 0.5], ["Zn", "2g", 0, 0.5, 0.8814]], "relaxed_in": "r²SCAN", "starting_structure": "a calculated one from the Alexandria database"}, "ground_state": {"method": "r²SCAN", "program": "our DFT code", "energy_above_hull_meV_per_atom": 49, "magnetic_order": "none"}, "notes_on_the_results": {"notes": ["Within 1.5 eV of the Fermi level the density of states, per eV and atom and averaged over about 0.1 eV, is highest (0.64) at +1.30 eV. Within 1.5 eV of the Fermi level it is lowest (0.23) at −0.35 eV.", "The rest of the states lies in shells that aren't named, such as most elements' outer s, or in no orbital, as between the atoms. At the Fermi level it is so large that the named shells are a poor description. Most metals' empty p shells aren't projected on, so their neighbours' counts and shares take in part of that weight."]}, "run_times": {"this_property": ["Our DFT code, r²SCAN single point with density of states, 2 runs (10 atoms, 256 k-points, 1,575-point k-mesh for the density of states): 41 to 42 s each on 16 vCPUs (AMD EPYC).", "Of these, the runs added for the analysis of the shells (methods run: r²SCAN) used 11 vCPU-minutes.", "Of these, the runs added for the analysis of the Fermi level (methods run: r²SCAN) used 11 vCPU-minutes.", "A calculation may also rest on runs that weren't added for it."]}}